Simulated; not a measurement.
{"formula": "MgZrSe2", "space_group": "P6_3/mmc", "property": "spin–orbit splittings at the band edges", "method": {"name": "r²SCAN with spin–orbit coupling", "program": "dft", "known_error": "In our tests on 11 semiconductors with no atom heavier than tellurium, r²SCAN's split-off energies were typically 5% under the measured ones (in Carrier and Wei, arXiv:cond-mat/0403409), while its gaps are usually too narrow, and its spin splittings have had only one test against measurement (Sakano et al., arXiv:1205.3005)."}, "notes": ["The bands, and so the gap, were made self-consistent with spin–orbit coupling, with no atom moved.", "The crystal has an inversion, which with time reversal keeps every level twofold, so no band's spins are split.", "Coordinates of k are in the reciprocal axes of the conventional cell."], "values": {"r²SCAN_gap_without_the_coupling_eV": 0.51, "r²SCAN_gap_with_the_coupling_eV": 0.48, "valence_top_at": "H", "conduction_bottom_at": "near k = (0.15, 0.14, 0)", "valence_spin_splitting_meV": 0, "valence_spin_splitting_coefficient_α_eV_Å": 0, "conduction_spin_splitting_meV": 0, "conduction_spin_splitting_coefficient_α_eV_Å": 0}, "structure": {"cell": {"a": 3.738, "c": 13.397}, "sites": [["Mg", "2a", 0, 0, 0], ["Zr", "2b", 0, 0, 0.25], ["Se", "4f", "1/3", "2/3", 0.1203]], "relaxed_in": "r²SCAN", "starting_structure": "a calculated one from the Open Quantum Materials Database"}, "ground_state": {"method": "r²SCAN", "program": "dft", "energy_above_hull_meV_per_atom": 82, "magnetic_order": "none"}, "notes_on_the_results": {"notes": ["Without the coupling, neither edge is a threefold level that lies clear of the other bands, so no split-off energy is given.", "The remaining notes are on the crystal's structure and ground state.", "At its size, the gap in r²SCAN is typically 20 to 40% too narrow, by our tests, and can be under half the real one."]}, "run_times": {"this_property": ["r²SCAN+SOC single point with band energies (8 atoms, 98 k-points, with a search for the band edges over many further k-points): 7 s on 16 vCPUs (AMD EPYC)."]}}